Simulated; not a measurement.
{"formula": "ZrTe2", "space_group": "P-3m1", "property": "band gap", "method": {"name": "HSE06, without phonons or spin–orbit coupling, but for the values that name the coupling", "program": "dft", "known_error": "In our tests HSE06 closed several narrow gaps, of up to 0.3 eV, and an optical one of 0.75 eV. A zero can also be false where the real crystal has a lower symmetry."}, "notes": ["The calculation keeps the crystal's symmetry, so it could miss a gap that needs orbitals or charges to order, or atoms to pair."], "structure": {"cell": {"a": 3.991, "c": 6.723}, "sites": [["Zr", "1a", 0, 0, 0], ["Te", "2d", "1/3", "2/3", 0.2631]], "relaxed_in": "r²SCAN+rVV10", "starting_structure": "a calculated one from the Materials Project"}, "values": {"band_gap_eV": 0.0, "band_gap_with_spin_orbit_eV": 0.0}, "ground_state": {"method": "r²SCAN+rVV10", "program": "dft", "energy_above_hull_meV_per_atom": 0, "band_gap_eV": 0.0, "band_gap_with_spin_orbit_eV": 0.0, "magnetic_order": "none"}, "notes_on_the_results": {"notes": ["The valence and conduction bands overlap, by at least 0.26 eV.", "When HSE06 is made self-consistent with spin–orbit coupling, any gap is still under 0.05 eV.", "The remaining notes are on the crystal's structure and ground state.", "Spin–orbit coupling takes the ground state's density of states at the Fermi level from 0.20 to 0.26 per eV per atom."]}, "run_times": {"this_property": ["HSE06 single point with band energies (3 atoms, 196 k-points, bands at 2 k-points): 19 s on 16 vCPUs (AMD EPYC).", "HSE06+SOC single point with band energies (3 atoms, 196 k-points, bands at 1 k-point): 1.8 min on 16 vCPUs (AMD EPYC).", "Together these used 34 vCPU-minutes."]}}